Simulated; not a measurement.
{"formula": "CoMo2Sb2O10", "space_group": "C2/c", "property": "orbital make-up of the electronic states", "method": {"name": "r²SCAN+U (U = 2.3 eV on Co and 2.7 eV on Mo), with Löwdin's projections of the states", "program": "our DFT code", "known_error": "In our tests on eleven compounds of Cr to Ni, VASP's U, which acts on other orbitals than our DFT code's, gave the d states 1 to 9 points more of the valence edge, in one made the lowest empty state another band's, and moved the d states' centre up by up to 0.4 eV and the anion's p down by up to 0.6 in the five where those were compared, while another choice of orbitals often changes a share by 10 to 60% of itself."}, "notes": ["Our DFT code projects the states on free atoms' orbitals, made orthogonal by Löwdin's method, and our own script averages over energy, so counts and shares are approximate.", "A shell's centre is the mean energy of the middle 80% of its filled states, over all its element's atoms, and its marks are the means around their 10% and 90% points. Its count includes its share of the bonds, so a formally empty shell has one too.", "What a shell has below the lowest energy that is counted, as in the 2s bands of N, O and F, is left out, so its count can be short.", "Energies are from the valence-band top, and states are counted down to −12 eV, or −17 for Sb 5s. A shell may have gaps between its marks, so its centre is a mean and needn't be a level. Weight in a distant band can pull a mark far out, and the centre too.", "The U lowers the filled states of the shell that it acts on and raises the empty ones, so these figures depend on its size.", "The shares of the highest filled and the lowest empty state are means over any states that are degenerate with them. Those within 0.3 eV can differ, since a flatter band nearby can outweigh that state.", "The rest of the states lies in shells that aren't named, such as most elements' outer s, or in no orbital, as between the atoms. Most metals' empty p shells aren't projected on, so their neighbours' counts and shares take in part of that weight.", "These states are calculated without spin–orbit coupling, which would split Sb 5p.", "The remaining notes are on the crystal's structure and ground state.", "In our tests on oxides, the gap in r²SCAN with a U missed measured ones by 0.5 eV on average, and was about as often too wide as too narrow.", "r²SCAN+U can choose the wrong magnetic order, or give one to a crystal that really has none."], "caution": "The crystal's structure or ground state is in some doubt; see the notes after the results.", "structure": {"cell": {"a": 27.614, "b": 5.825, "c": 5.019, "beta": 94.74}, "sites": [["Co", "4e", 0, 0.1608, 0.25], ["Mo", "8f", 0.0825, 0.3097, 0.7723], ["Sb", "8f", 0.1915, 0.2943, 0.2047], ["O", "8f", 0.0399, 0.1285, 0.9224], ["O", "8f", 0.048, 0.3873, 0.4515], ["O", "8f", 0.1232, 0.4076, 0.0991], ["O", "8f", 0.1257, 0.1251, 0.6782], ["O", "8f", 0.2129, 0.4053, 0.8636]], "relaxed_in": "r²SCAN+U (U = 2.3 eV on Co and 2.7 eV on Mo)", "starting_structure": "a calculated one from the Open Quantum Materials Database"}, "values": {"filled_shells": {"Co 3d": {"electrons_per_atom": 7.1, "centre_eV": -2.52, "lower_mark_eV": -5.3, "upper_mark_eV": -0.3}, "Mo 4d": {"electrons_per_atom": 3.3, "centre_eV": -4.57, "lower_mark_eV": -6.1, "upper_mark_eV": -2.4}, "Sb 5s": {"electrons_per_atom": 1.5, "centre_eV": -5.78, "lower_mark_eV": -9.1, "upper_mark_eV": -0.6}, "Sb 5p": {"electrons_per_atom": 1.5, "centre_eV": -3.26, "lower_mark_eV": -5.8, "upper_mark_eV": -0.6}, "O 2p": {"electrons_per_atom": 4.9, "centre_eV": -3.08, "lower_mark_eV": -5.8, "upper_mark_eV": -1.1}}, "shares_within_0.3_eV_of_the_valence_band_top_percent": {"O 2p": 43, "Co 3d": 39, "Sb 5p": 8, "Sb 5s": 7, "Mo 4d": 1, "the rest": 2}, "shares_within_0.3_eV_of_the_conduction_band_bottom_percent": {"Mo 4d": 61, "O 2p": 21, "Co 3d": 11, "Sb 5p": 1, "the rest": 5}, "shares_of_the_highest_filled_state_percent": {"O 2p": 53, "Sb 5s": 22, "Sb 5p": 19, "Co 3d": 3, "Mo 4d": 1, "the rest": 2}, "shares_of_the_lowest_empty_state_percent": {"Mo 4d": 61, "Co 3d": 20, "O 2p": 16, "the rest": 3}, "other_spins_edge_below_the_valence_band_top_eV": 0.05, "other_spins_edge_above_the_conduction_band_bottom_eV": 0.18, "top_and_bottom_have_opposite_spins": true}, "ground_state": {"method": "r²SCAN+U", "program": "our DFT code", "energy_above_hull_meV_per_atom": 80, "magnetic_order": "ferromagnetic", "kind_of_order_is_decided_in_this_method": false}, "notes_on_the_results": {"notes": ["The remaining notes are on the crystal's structure and ground state.", "The magnetic order is undecided, since the lowest states are too close to rank with confidence.", "The gap depends on the order: in r²SCAN+U and on the same k-points, another state, with opposed spins and no net moment, has a gap that is 0.24 eV wider.", "The electrons with a U may settle in several states, and this is the lowest that a search found in this cell."]}, "run_times": {"this_property": ["Our DFT code, r²SCAN+U single point with density of states (30 atoms, 5×5×5 k-mesh, 1,100-point k-mesh for the density of states, spin-polarised): 4.6 min on 16 vCPUs (AMD EPYC)."]}}